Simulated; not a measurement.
{"material": "amorphous Zn₃₈In₃₃Sn₂₉ oxide", "family": "amorphous oxide semiconductors", "design": {"base": "Zn", "second": "In", "second_percent": 33, "third": "Sn", "third_percent": 29, "fourth": null, "fourth_percent": 0}, "nominal_atomic_percent": {"In": 13.44, "O": 59.27, "Sn": 11.81, "Zn": 15.48}, "method": "One cell of this glass, which learned potentials quenched from the melt and DFT then relaxed. One cell's values scatter about the glass's. Springs kept the hot anions from pairing. So fast a quench leaves more disorder than a real glass has, and the composition may really crystallise or unmix. VASP then calculated the cells in r²SCAN+rVV10 at one k-point, without spin. A cell counts as relaxed if no force is over 0.15 eV/Å. A learned potential proposes how the ions follow a strain or a field, and directions in which it slides are pinned. That can leave one cell's modulus a fifth too high. The moduli are Voigt's averages, an upper bound. Neighbours are counted within 1.32 times the cation's usual distance to its three nearest anions, and their means are over the cations. The mean bond length averages each kind of bond's median. The formation energy is from the elements' crystals and molecules, whose runs had their own cutoff and k-meshes, with no correction. The electrons' responses are plain r²SCAN's. The spectrum is of independent electrons on a finer mesh, with the empty bands raised by HSE06's shift. Tauc's line is fitted where α is 30,000 to 200,000 per cm, and no gap is given where it ends well below the cells' lowest transitions. The index is at 633 nm, from ε∞ in a finite field, with that spectrum's dispersion.", "check_against_measurements": {"summary": "Against measurements on dense films and bulk glasses of oxides and oxynitrides, this method's mean error, and its root-mean-square error in a change, were: density 1% low and 5% (45 cases); Young's modulus 18% low and 21% (29 cases); index 1% high and 3% (34 cases); dielectric constant κ 3% low and 37% (76 cases); Tauc gap 13% low and 23% (31 cases, and 1 with no value). Over amorphous materials of all sorts, they were 1% high and 2% for 50 bond lengths, and 1% high and 13% for 53 coordination numbers. No formation energy or thermal conductivity was compared.", "properties": {"density": {"bar": "met", "least_change_taken_as_resolved": "12%"}, "Young's modulus": {"bar": "missed, with an error in a change of 21% (23% among films), against a bar of 11% and 64% for predicting no change", "least_change_taken_as_resolved": "26%"}, "refractive index": {"bar": "missed, with an error in a change of 4.1% among films, against a bar of 3.5% and 19% for predicting no change", "least_change_taken_as_resolved": "7%"}, "dielectric constant κ": {"bar": "missed, with an error in a change of 37% (45% among films), against a bar of 15% and 90% for predicting no change", "least_change_taken_as_resolved": "57%"}, "mean bond length": {"bar": "missed, with an error in a change of 2.7% among films, against a bar of 2% and 22% for predicting no change", "least_change_taken_as_resolved": "4%"}, "mean coordination number": {"bar": "missed, with an error in a change of 13% (15% among films), against a bar of 10% and 69% for predicting no change", "least_change_taken_as_resolved": "17%"}}}, "atoms_in_the_cell": {"In": 14, "O": 60, "Sn": 12, "Zn": 15}, "density_g_per_cm3": 6.453, "youngs_modulus_gpa": 111.652, "mean_coordination": 5.146, "mean_bond_length_angstrom": 2.078, "formation_energy_ev_per_atom": -1.708, "bulk_modulus_gpa": 95.46, "shear_modulus_gpa": 42.776, "failures": [], "structure_from_the_learned_potential": {"cubic_cell_side_angstrom": 10.889, "positions_angstrom": {"In": [[9.063, 4.996, 3.471], [7.353, 5.201, 8.607], [7.234, 7.307, 0.797], [2.327, 4.691, 5.56], [1.582, 10.284, 9.887], [5.105, 9.527, 3.103], [8.162, 8.205, 3.795], [7.015, 10.555, 0.665], [3.565, 6.637, 2.711], [2.216, 6.89, 10.213], [5.08, 7.568, 6.204], [4.094, 10.153, 8.045], [0.821, 4.484, 1.754], [1.929, 9.611, 2.133]], "O": [[1.335, 3.097, 7.796], [5.795, 9.174, 7.357], [1.226, 2.515, 2.311], [7.186, 1.699, 4.922], [4.737, 2.688, 4.278], [1.88, 2.746, 4.886], [9.249, 7.094, 0.089], [9.786, 3.33, 4.622], [10.174, 2.61, 9.953], [10.596, 5.896, 8.65], [1.252, 4.89, 10.681], [0.854, 6.094, 5.819], [0.232, 0.175, 8.476], [10.85, 8.781, 2.705], [10.55, 8.149, 7.351], [9.619, 3.999, 1.644], [6.404, 8.842, 10.428], [3.874, 10.338, 1.343], [0.732, 10.678, 0.797], [8.537, 9.703, 5.084], [9.283, 6.724, 4.916], [7.212, 4.493, 4.664], [7.803, 6.462, 2.634], [5.913, 0.856, 10.214], [6.553, 3.534, 7.141], [0.663, 8.326, 10.085], [5.218, 7.87, 1.753], [1.841, 0.301, 3.692], [8.195, 9.183, 1.822], [4.213, 5.849, 5.102], [0.951, 8.895, 5.332], [2.46, 6.203, 8.212], [5.031, 5.161, 2.346], [3.732, 3.847, 6.972], [4.925, 3.444, 9.513], [10.505, 0.862, 5.705], [8.254, 7.06, 8.111], [10.832, 6.049, 2.789], [3.261, 8.892, 9.615], [3.149, 8.579, 3.624], [2.456, 4.814, 3.193], [2.13, 7.424, 1.345], [6.473, 0.273, 2.638], [9.055, 4.451, 7.194], [6.11, 7.842, 4.387], [4.053, 2.708, 1.348], [5.036, 1.192, 7.46], [3.965, 5.654, 10.494], [8.124, 1.411, 7.769], [7.658, 3.347, 9.642], [8.778, 9.667, 9.221], [8.69, 0.874, 0.168], [6.826, 3.117, 1.456], [6.694, 5.577, 10.624], [3.278, 8.613, 6.615], [3.102, 0.811, 9.426], [5.597, 6.095, 7.723], [4.552, 10.532, 4.828], [2.56, 0.347, 6.793], [9.613, 0.956, 2.886]], "Sn": [[3.071, 2.823, 3.142], [4.094, 5.096, 8.547], [2.63, 9.997, 5.165], [6.351, 2.105, 8.674], [8.572, 2.892, 0.465], [9.86, 6.267, 6.751], [0.227, 1.723, 3.974], [8.2, 3.104, 5.934], [5.295, 4.302, 0.564], [9.82, 7.892, 9.257], [9.387, 0.735, 9.144], [0.32, 4.089, 9.128]], "Zn": [[4.092, 1.095, 0.216], [5.407, 1.141, 5.566], [3.22, 2.094, 7.856], [1.638, 7.618, 6.952], [7.114, 8.846, 8.576], [9.945, 10.307, 1.748], [0.876, 1.354, 7.016], [6.191, 5.925, 3.675], [10.676, 7.432, 1.337], [6.248, 2.24, 3.069], [10.232, 9.784, 5.949], [4.506, 8.793, 0.181], [5.318, 4.196, 5.65], [0.333, 7.427, 4.168], [8.165, 0.313, 3.976]]}}, "structure_relaxed_by_dft": {"cubic_cell_side_angstrom": 10.856, "positions_angstrom": {"In": [[9.034, 4.981, 3.461], [7.339, 5.176, 8.586], [7.2, 7.269, 0.799], [2.32, 4.676, 5.539], [1.577, 10.258, 9.848], [5.093, 9.485, 3.093], [8.152, 8.18, 3.781], [6.987, 10.511, 0.655], [3.549, 6.603, 2.708], [2.206, 6.874, 10.182], [5.065, 7.552, 6.181], [4.089, 10.133, 8.021], [0.827, 4.484, 1.751], [1.91, 9.584, 2.122]], "O": [[1.341, 3.103, 7.765], [5.782, 9.166, 7.314], [1.204, 2.506, 2.287], [7.162, 1.697, 4.907], [4.713, 2.677, 4.271], [1.852, 2.727, 4.889], [9.21, 7.06, 0.094], [9.764, 3.324, 4.602], [10.159, 2.584, 9.916], [10.556, 5.892, 8.643], [1.261, 4.873, 10.641], [0.851, 6.077, 5.809], [0.24, 0.152, 8.413], [10.806, 8.778, 2.701], [10.526, 8.137, 7.342], [9.596, 4.002, 1.631], [6.377, 8.797, 10.386], [3.855, 10.298, 1.334], [0.722, 10.673, 0.784], [8.513, 9.678, 5.072], [9.249, 6.71, 4.91], [7.201, 4.477, 4.67], [7.777, 6.435, 2.632], [5.894, 0.84, 10.175], [6.551, 3.541, 7.138], [0.65, 8.309, 10.088], [5.19, 7.828, 1.744], [1.846, 0.325, 3.666], [8.162, 9.15, 1.811], [4.213, 5.849, 5.067], [0.94, 8.886, 5.314], [2.44, 6.174, 8.185], [5.019, 5.136, 2.343], [3.73, 3.847, 6.942], [4.907, 3.423, 9.485], [10.443, 0.873, 5.685], [8.221, 7.036, 8.074], [10.802, 6.038, 2.792], [3.244, 8.849, 9.569], [3.128, 8.548, 3.616], [2.454, 4.777, 3.197], [2.104, 7.392, 1.352], [6.451, 0.269, 2.629], [9.077, 4.412, 7.189], [6.098, 7.841, 4.37], [4.031, 2.694, 1.347], [5.034, 1.187, 7.439], [3.951, 5.639, 10.473], [8.118, 1.418, 7.724], [7.648, 3.323, 9.635], [8.743, 9.638, 9.195], [8.671, 0.844, 0.164], [6.812, 3.091, 1.454], [6.67, 5.547, 10.589], [3.27, 8.593, 6.602], [3.092, 0.809, 9.394], [5.582, 6.102, 7.714], [4.536, 10.507, 4.797], [2.559, 0.361, 6.765], [9.554, 0.991, 2.847]], "Sn": [[3.04, 2.769, 3.141], [4.085, 5.086, 8.524], [2.621, 9.974, 5.148], [6.343, 2.098, 8.65], [8.566, 2.849, 0.487], [9.834, 6.249, 6.734], [0.205, 1.728, 3.953], [8.199, 3.071, 5.934], [5.279, 4.277, 0.568], [9.784, 7.87, 9.238], [9.372, 0.723, 9.101], [0.314, 4.081, 9.095]], "Zn": [[4.078, 1.089, 0.216], [5.396, 1.131, 5.554], [3.223, 2.104, 7.837], [1.636, 7.61, 6.942], [7.085, 8.781, 8.538], [9.896, 10.292, 1.719], [0.88, 1.375, 6.968], [6.164, 5.906, 3.686], [10.65, 7.42, 1.33], [6.223, 2.237, 3.066], [10.193, 9.762, 5.971], [4.488, 8.75, 0.164], [5.312, 4.176, 5.627], [0.344, 7.41, 4.161], [8.12, 0.301, 3.945]]}}, "run_times": ["melt and quench on the learned potential PET-MAD-S 1.6 (with VASP's single points, to correct its pressure), 6 runs (96 to 103 atoms): 3,799 to 5,971 s each on 16 vCPUs (AMD EPYC, Intel Xeon).", "r²SCAN+rVV10 relaxation in VASP, 6 runs (96 to 103 atoms): 683 to 4,742 s each on 16 vCPUs (AMD EPYC, Intel Xeon).", "r²SCAN response to a field in VASP, 4 runs (103 atoms): 1,799 to 6,760 s each on 16 vCPUs (AMD EPYC, Intel Xeon).", "r²SCAN+rVV10 force constants in VASP, 4 runs (103 atoms): 1,591 to 2,545 s each on 16 vCPUs (AMD EPYC).", "r²SCAN+rVV10 elastic constants in VASP, 6 runs (96 to 103 atoms): 2,400 to 4,955 s each on 16 vCPUs (AMD EPYC, Intel Xeon).", "HSE06 levels in VASP, 4 runs (103 atoms): 438 to 547 s each on 16 vCPUs (AMD EPYC, Intel Xeon).", "r²SCAN optical spectrum in VASP, 4 runs (103 atoms): 1,211 to 2,546 s each on 16 vCPUs (AMD EPYC, Intel Xeon)."]}